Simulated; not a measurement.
{"formula": "FeN2", "space_group": "Pnnm", "property": "magnetic moments under pressure", "method": {"name": "r²SCAN, from cells of slightly less and more volume with the shape and atoms relaxed, at 0 K", "program": "dft", "known_error": "In our tests of r²SCAN on three strongly magnetic metals, the net moment's fall with pressure was within 12% of the measured one in two of them, but three times too small in YFe₂, and in 29 crystals whose d ln m/d ln V was 1 or more, another meta-GGA found no magnetic order in half, and typically differed by a factor of two in the rest."}, "notes": ["The remaining notes are on the crystal's structure and ground state.", "A non-collinear magnetic order, of which none was calculated, may be lower.", "r²SCAN can give a metal moments that are too large, or that the real one lacks, and can choose the wrong order."], "caution": "Some of these results are doubtful; see the notes after them.", "values": {"log_moment_slope_with_log_volume": 2.27, "hydrostatic_bulk_modulus_GPa": 212}, "measured": ["Measured: bulk modulus 344 GPa (powder X-ray diffraction in a diamond anvil cell)."], "structure": {"cell": {"a": 3.749, "b": 4.604, "c": 2.798}, "sites": [["Fe", "2a", 0, 0, 0], ["N", "4g", 0.1386, 0.4101, 0]], "relaxed_in": "r²SCAN", "starting_structure": "a calculated one from the Open Quantum Materials Database"}, "ground_state": {"method": "r²SCAN", "program": "dft", "energy_above_hull_meV_per_atom": 269, "magnetic_order": "ferromagnetic"}, "notes_on_the_results": {"notes": ["With 2% less and more volume (steps of 0.02 in ln V), and the shape and atoms relaxed, in the same magnetic order, the pressure changes by +4.52 and −3.95 GPa, which is a bulk modulus of 212 GPa. Each 1% of volume changes a by 0.25%, b by 0.28% and c by 0.47%.", "The integral of the spin density's size, which is 0.72 μB per atom, changes by −4.30% when squeezed and by +4.77% when stretched, so d ln m/d ln V is 2.27. The net moment changes by −0.026 and +0.019 μB per formula unit.", "Its elastic constants give a hydrostatic bulk modulus of 195 GPa instead, so the modulus and any slopes are rough."]}, "run_times": {"this_property": ["r²SCAN relaxation in a fixed cell, 8 runs (6 atoms, 1,782 k-points, spin-polarised): from 9 s (1 step) to 21 s (4 steps) on 16 vCPUs (AMD EPYC), summing to 2.0 min."]}}